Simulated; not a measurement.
{"formula": "Ge", "space_group": "Fd-3m", "property": "relaxed structure and ground state", "method": {"name": "AM05", "program": "VASP 6.6.1", "in_general": "The crystal is relaxed with density functional theory in VASP, a plane-wave PAW code, using AM05, a GGA functional, with spin. DFT starts from a learned potential's guess (PET-MAD or PET-OMat) where that lies near the starting structure, and from the starting structure too where the guess goes far. A few collinear magnetic orders are tried wherever a moment survives, and the relaxation keeps the starting symmetry unless such an order lowers it. All this is at 0 K, for perfectly ordered crystals, without zero-point energy, spin–orbit coupling, a Hubbard U or long-range dispersion forces. VASP gives the energies, forces and stresses, and our own optimiser moves the atoms and the cell, with the stress corrected for the finite cutoff."}, "values": {"volume_Å3_per_atom": 22.9, "density_g_per_cm3": 5.27, "formation_energy_eV_per_atom": 0.0, "band_gap_eV": 0.0, "magnetic_order": "none"}, "structure": {"origin_choice": 2, "cell": {"a": 5.68}, "sites": [["Ge", "8a", 0.125, 0.125, 0.125]], "relaxed_in": "AM05", "starting_structure": "a measured one from the Crystallography Open Database", "before_relaxation": {"space_group": "Fd-3m", "origin_choice": 2, "cell": {"a": 5.658}, "sites": [["Ge", "8a", 0.125, 0.125, 0.125]]}}, "measured": ["Measured at 298 K: a = 5.658 Å (Hom et al., Journal of Applied Crystallography, 1975; COD 9011999). The relaxed volume is 1.2% larger."], "notes_on_the_results": {"notes": ["Relaxed Ge: space group Fd-3m, 2 atoms in the primitive cell, 22.90 Å³ per atom, 5.27 g/cm³", "Neighbours: Ge has 4 Ge at 2.46 Å [tetrahedron].", "Formation energy: 0.000 eV per atom, from Ge (space group Fd-3m).", "Magnetism: no moments survive from a start with parallel spins.", "Band gap (AM05): none, or under 0.05 eV, as the valence and conduction bands touch or nearly do. The density of states at the Fermi level, averaged over about 0.1 eV, is under 0.02 per eV per atom."]}, "run_times": {"this_calculation": ["VASP, AM05 single point (2 atoms, 5×5×5 k-mesh, spin-polarised, light settings): 59 s on 16 vCPUs (Intel Xeon).", "The learned potential PET-OMat, finite-difference Hessian to precondition DFT's relaxation, 2 runs (2 atoms): 5 to 6 s each on 4 vCPUs (Intel Xeon).", "VASP, AM05 relaxation, 2 runs (2 atoms, 3 steps): 26 s (1,024 k-points) and 56 s (13×13×13 k-mesh) on 16 vCPUs.", "VASP, AM05 single point with band energies (2 atoms, 1,024 k-points, bands at 368 k-points): 29 s on 16 vCPUs (AMD EPYC).", "Together these used 46 vCPU-minutes."]}}